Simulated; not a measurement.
{"formula": "SrZnSb2", "space_group": "P4/nmm", "property": "plasma frequency and Fermi velocity", "method": {"name": "r²SCAN+rVV10", "program": "The DFT code and BoltzTraP2 26.3.1", "known_error": "In our tests on 28 metals, its plasma frequencies missed the measured ones by 13% in the median and were mostly too high, most of all in the magnets Fe and FeSn, at 1.7 and 2.6 times the measured."}, "notes": ["The remaining notes are on the crystal's structure and ground state.", "A measured crystal that otherwise matches it is reported with a distortion to a lower symmetry, which the calculated one lacks."], "caution": "Some of these results are doubtful; see the notes after them.", "structure": {"origin_choice": 2, "cell": {"a": 4.38, "c": 11.442}, "sites": [["Sr", "2c", 0.25, 0.25, 0.2688], ["Zn", "2a", 0.75, 0.25, 0], ["Sb", "2b", 0.75, 0.25, 0.5], ["Sb", "2c", 0.25, 0.25, 0.8553]], "relaxed_in": "r²SCAN+rVV10", "starting_structure": "a calculated one from the Alexandria database"}, "values": {"plasma_frequency_eV": null, "rms_fermi_velocity_1e5_m_per_s": null, "resistivity_times_mean_free_path_1e-16_ohm_m2": null}, "ground_state": {"method": "r²SCAN+rVV10", "program": "dft", "energy_above_hull_meV_per_atom": 0, "magnetic_order": "none"}, "notes_on_the_results": {"notes": ["The sums over the Fermi surface are at 300 K, without spin–orbit coupling. The plasma frequency is Drude's, unscreened. All electrons are taken to have one mean free path λ, which isn't calculated. Correlations that make electrons heavier are left out. The figures below failed a check, so they are only a guide, and aren't given as values.", "The plasma frequency is 4.84 eV in the ab plane and 0.65 along c, with a root mean square of 3.97. The root-mean-square velocity is 10.8 × 10⁵ m/s. On their own k-mesh, these sums have 0.14 states per eV and atom at the Fermi level.", "The resistivity times λ is 28.4 × 10⁻¹⁶ Ω m² in the ab plane and 367 along c, with a harmonic mean of 41.0.", "These figures aren't settled: between the two densest k-meshes that were used, the lowest, the middle and the highest plasma frequency differ by 0.05, 0.45 and 0.45 eV, and their root mean square by 9%.", "These figures fail our check of the slopes at some points, where the interpolated ones are about 10% too shallow."]}, "run_times": {"this_property": ["r²SCAN+rVV10 single point with band energies (8 atoms, 196 k-points, bands at 45 k-points): 17 s on 4 vCPUs (AMD EPYC).", "r²SCAN+rVV10 single point with band energies, 17 runs (8 atoms, 196 k-points): from 10 s (bands at 320 k-points) to 49 s (bands at 2,270 k-points) on 16 vCPUs (AMD EPYC), summing to 7.0 min.", "BoltzTraP2, band interpolation and Boltzmann transport, 5 runs (8 atoms): from 5 s (2 bands, 45 irreducible k-points) to 27 s (4 bands, 1,518 irreducible k-points) on 4 vCPUs (AMD EPYC), summing to 59 s.", "BoltzTraP2, band interpolation and Boltzmann transport, 2 runs (8 atoms, 4 bands): 76 s (4,125 irreducible k-points) and 10 min (11,352 irreducible k-points) on 32 vCPUs (Intel Xeon).", "Together these used 8.0 vCPU-hours."]}}